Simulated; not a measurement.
{"formula": "C4H20B20Te4", "space_group": "P-1", "property": "band gap", "method": {"name": "HSE06, without phonons or spin–orbit coupling, but for the values that name the coupling", "program": "dft", "known_error": ""}, "notes": ["HSE06's band edges were sought on its k-mesh, at points where the ground state's bands lie at or near their edges, and where its own levels pointed to a narrower gap. So a place that symmetry doesn't fix is usually taken from those bands, and is only rough.", "The change that spin–orbit coupling makes to the gap is from HSE06 made self-consistent with it.", "Coordinates of k are in the reciprocal axes of the conventional cell."], "structure": {"cell": {"a": 6.688, "b": 8.497, "c": 9.729, "alpha": 83.2, "beta": 79.59, "gamma": 82.36}, "sites": [["C", "2i", 0.1629, 0.3986, 0.2529], ["C", "2i", 0.2619, 0.2738, 0.3782], ["H", "2i", 0.0477, 0.991, 0.7702], ["H", "2i", 0.1011, 0.6369, 0.8852], ["H", "2i", 0.1199, 0.7165, 0.5764], ["H", "2i", 0.1877, 0.0026, 0.4769], ["H", "2i", 0.2328, 0.1234, 0.9609], ["H", "2i", 0.31, 0.4669, 0.0038], ["H", "2i", 0.3607, 0.8168, 0.9544], ["H", "2i", 0.4153, 0.8973, 0.1896], ["H", "2i", 0.4037, 0.8934, 0.6328], ["H", "2i", 0.5241, 0.4475, 0.2495], ["B", "2i", 0.0288, 0.2504, 0.3416], ["B", "2i", 0.0457, 0.2962, 0.1568], ["B", "2i", 0.0796, 0.0951, 0.2283], ["B", "2i", 0.215, 0.0845, 0.3698], ["B", "2i", 0.243, 0.1616, 0.0726], ["B", "2i", 0.2903, 0.3575, 0.0905], ["B", "2i", 0.3474, 0.0317, 0.2041], ["B", "2i", 0.4219, 0.349, 0.235], ["B", "2i", 0.4594, 0.1461, 0.304], ["B", "2i", 0.4783, 0.1962, 0.1206], ["Te", "2i", 0.0723, 0.6515, 0.2691], ["Te", "2i", 0.3028, 0.344, 0.5777]], "relaxed_in": "r²SCAN+rVV10", "starting_structure": "a calculated one from the Materials Project"}, "values": {"band_gap_eV": 3.12, "gap_type": "indirect", "valence_top_at": "zone-boundary point k = (0.5, 0.5, 0)", "conduction_bottom_at": "near k = (0.12, 0.43, 0.33)", "least_direct_gap_eV": 3.21, "least_direct_gap_at": "near k = (0.17, 0.4, 0.32)", "band_gap_with_spin_orbit_eV": 3.1, "least_direct_gap_with_spin_orbit_eV": 3.21}, "ground_state": {"method": "r²SCAN+rVV10", "program": "dft", "energy_above_hull_meV_per_atom": 97, "band_gap_eV": 2.46, "band_gap_with_spin_orbit_eV": 2.45, "magnetic_order": "none"}, "run_times": {"this_property": ["HSE06 single point with band energies (48 atoms, 18 k-points, bands at 8 k-points): 31 s on 32 vCPUs (AMD EPYC).", "HSE06 single point with band energies (48 atoms, 8 k-points, bands at 3 k-points): 20 s on 16 vCPUs (AMD EPYC).", "HSE06+SOC single point with band energies (48 atoms, 8 k-points, bands at 3 k-points): 92 s on 32 vCPUs (AMD EPYC).", "Together these used 71 vCPU-minutes."]}}